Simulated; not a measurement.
{"formula": "CaTiO3", "space_group": "Pnma", "property": "point defect", "of": {"defect": "Li on Ca's site"}, "method": {"name": "DD-RSH-CAM supercell at one k-point, with the atoms held where r²SCAN left them after a search in PBEsol, and corrected for its size", "program": "VASP 6.6.1, with our DFT code for the band gap and the permittivities, and pydefect 0.10.1 for the correction", "known_error": "Four deep acceptors' levels were 0.4 to 1.2 eV deeper than measured."}, "notes": ["Charges from +3 to −1 were calculated, in a supercell of 80 atoms whose images lie 10.7 Å apart. There, at one mean-value k-point, away from Γ, VASP relaxed 13 defect structures with PBEsol, and then, with r²SCAN, the best at each charge that the defect held. A relaxation stops, often at its first step in the second functional, once it is predicted to gain under 4 meV more in the first or 8 meV in the second, and that gain is counted. One that runs out of steps may have up to 50 meV left. The size correction (after Kumagai and Oba) uses a static permittivity taken as over 200. In our DFT code's perturbation theory with r²SCAN a polar vibration is imaginary, at 34i cm⁻¹, so the crystal has no static permittivity of its own, and that vibration is taken as real and very soft.", "VASP then ran DD-RSH-CAM on four of the defect's structures and on the perfect cell, with the atoms held. Those are the states that were stable in r²SCAN or might become so, and the hybrid hasn't tested any other charge. The valence-band top is the perfect cell's highest level, moved by r²SCAN's step from its k-point to the true top, and the gap of 4.9 eV is DD-RSH-CAM's by our DFT code. DD-RSH-CAM's share of exact exchange falls from 100% at short range to 18% at long range, which is the inverse of the crystal's electronic permittivity, and is half way between at 0.3 Å. Where a band edge is made of d levels whose shell isn't full, DD-RSH-CAM's gap can be far too wide: by 1 to 3 eV in the monoxides from MnO to NiO (Liu et al., 2020, J. Phys.: Condens. Matter 32, 015502). In our tests it is 0.7 eV too wide in TiO₂, whose shell is empty, and in LiCoO₂, whose cobalt has no moment, it is 6.5 eV where HSE06 gives 4.2.", "This Li has no valence electron left to give once the defect's charge is −1, so at +1 the further holes are on the host's atoms, some of which may have formed a new bond. Only the nearest neighbours are listed, so longer bonds may be left out.", "The remaining notes are on the crystal's structure and ground state.", "The gap in r²SCAN is typically 20 to 30% too narrow, by our tests."], "caution": "Some of these results are doubtful; see the notes after them.", "values": {"host_band_gap_eV": 4.94, "stable_charges": [2, 1, -1], "transition_levels": [{"charges": "+2/+1", "above_valence_band_eV": 1.42, "below_conduction_band_eV": 3.52}, {"charges": "+1/-1", "above_valence_band_eV": 1.52, "below_conduction_band_eV": 3.42}]}, "structure": {"cell": {"a": 5.451, "b": 7.624, "c": 5.362}, "sites": [["Ca", "4c", 0.042, 0.25, 0.4913], ["Ti", "4a", 0, 0, 0], ["O", "4c", 0.481, 0.25, 0.5768], ["O", "8d", 0.21, 0.5403, 0.7094]], "relaxed_in": "r²SCAN", "starting_structure": "a measured one from the Crystallography Open Database"}, "ground_state": {"method": "r²SCAN", "program": "our DFT code", "energy_above_hull_meV_per_atom": 0, "magnetic_order": "none"}, "notes_on_the_results": {"notes": ["By its imaginary polar vibration the perfect crystal would distort at 0 K, and these numbers are for the undistorted form.", "As the Fermi level rises through the gap, the defect's charge goes from +2 to +1, then −1. (+2/+1) lies 1.42 eV above the valence-band top and 3.52 eV below the conduction-band bottom. (+1/−1) lies 1.52 eV above the valence-band top and 3.42 eV below the conduction-band bottom. It takes more than one electron at once (negative U), and there the charge 0 lies 0.21 eV higher.", "Counting from the valence-band top, the study from r²SCAN's energies, in HSE06's gap of 3.9 eV, has (+2/−1) at 0.81 eV. That puts (+2/−1) 3.11 eV below HSE06's conduction-band bottom.", "At a charge of −1, it has 4 O at 2.05 to 2.19 Å, where Ca had 8 O at 2.34 to 2.67 Å (of which 5 O are now 3.08 to 3.34 Å away), and lies 0.9 Å off the site. At a charge of +1, it has 6 O at 2.04 to 2.73 Å, where Ca had 8 O at 2.34 to 2.67 Å (of which 2 O are now 3.03 to 3.05 Å away), and lies 0.4 Å off the site, and one O atom has moved 1.2 Å off its site. At a charge of +2, with one unpaired electron and 62% of the atoms' spin on one O, it has 6 O at 2.04 to 2.85 Å, where Ca had 8 O at 2.34 to 2.67 Å (of which 2 O are now 2.83 to 3.04 Å away), and lies 0.5 Å off the site, and one O atom has moved 1.4 Å off its site.", "At a charge of +2, DD-RSH-CAM leaves a force of 2.1 eV/Å, net of any in the perfect cell, on an atom, so that state might gain up to some tenths of an eV by relaxing."]}, "run_times": {"this_property": ["Our DFT code, r²SCAN DFPT permittivity and Born charges with their ground state (20 atoms, 72 k-points, further k-points of its own for the field's response): 24 s on 16 vCPUs (AMD EPYC).", "Our DFT code, RPA@r²SCAN dielectric matrix at one q-point with its ground state (20 atoms, 2 k-points, 930 empty bands, 150 eV screening cutoff): 15 s on 16 vCPUs (AMD EPYC).", "Our DFT code, DD-RSH-CAM single point (20 atoms, 54 k-points): 69 s on 16 vCPUs (AMD EPYC).", "Our DFT code, DD-RSH-CAM's screened stand-in single point with band energies (20 atoms, 54 k-points, bands at 3 k-points): 89 s on 16 vCPUs (AMD EPYC).", "Our DFT code, r²SCAN single point (20 atoms, 36 k-points): 8 s on 4 vCPUs (AMD EPYC).", "Our DFT code, HSE06 single point with band energies (20 atoms, 54 k-points, bands at 3 k-points): 67 s on 16 vCPUs (AMD EPYC).", "Our DFT code, r²SCAN single point with band energies (20 atoms, 96 k-points, bands at 4 k-points): 17 s on 4 vCPUs (AMD EPYC).", "Our DFT code, r²SCAN DFPT Γ-point phonons, permittivity and Born charges with their ground state (20 atoms, 72 k-points, further k-points of its own for the field's response): 75 s on 16 vCPUs (AMD EPYC).", "Our DFT code, r²SCAN DFPT Γ-point phonons with their ground state (20 atoms, 280 k-points): 2.1 min on 16 vCPUs (AMD EPYC).", "pydefect, finite-size charge corrections, 27 runs: 2 to 3 s each on 4 vCPUs, summing to 62 s.", "Its runs, timed or not, include those on the perfect crystal, and the semilocal search for the defect's structures."]}}